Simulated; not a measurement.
{"reaction": "[FeF₂(H₂O)₄]⁺ + e⁻ ⇌ [FeF₂(H₂O)₄]", "what": "Reduction of Fe(III) with 2 × fluoride, at a net charge of +1, to Fe(II), with no proton", "ligand": {"name": "fluoride", "as_a_neutral_molecule": "HF", "SMILES_without_its_movable_protons,_and_with_its_donors_numbered": "[F-:1]"}, "about": "An equilibrium in water at 25 °C and infinite dilution, of the sort that decides what wet etches, cleans and polishes dissolve and keep in solution. A complex here has one central atom, and is given in its lowest form found, with whatever number of bound waters that has. Ions and ligands are crossed to fill series, so many of these species would really precipitate, polymerise or react further, or form too slowly to be seen, and none of that is considered.", "series": ["Reduction of M(III) with 2 × fluoride, at a net charge of +1, to M(II), with no proton", "Reduction of Fe(III) with 2 × L, at a net charge of +1, to Fe(II), with no proton", "Reduction of Fe(III) with n × fluoride, at a net charge of +3 − n, to Fe(II), with no proton", "Reduction of Fe(III) with 2 × fluoride, at a net charge of q, to Fe(II), with no proton"], "method": {"solvent": "There are two models of the water, both inside a continuum. The fuller one gives each solute 12 explicit outer waters, beyond any that are bound to its centre. The other has no outer waters. The continuum has no hydrogen bonds, and hydrates small or highly charged ions too weakly, so without outer waters a reaction that neutralises charge is often too favourable by many powers of ten.", "structures": "The learned potential OrbMol-v2, with a cheap continuum and corrections from DFT, searched the number of bound waters, the donors, the protons' places, the shape and the conformation. The lowest forms were then relaxed in B3LYP-D4 by PySCF, in C-PCM water with SMD's radii, with def2-SVP on H to F, def2-TZVP on heavier atoms (less the main groups' f functions), and diffuse functions on N, chalcogens and halogens. They were ranked by their free energy in ωB97M-V, the main method, less 8 kJ/mol for each bound water, which is our estimate of its gain from outer waters. The lowest was given outer waters, as were any close second and any likely form with one or two more bound waters, which may last only among outer ones. The lowest of those was then taken, by that method and the potential's vibrations, or by DFT's own where those were in doubt. It's used in every method. The model with no outer waters uses the form from which that cluster was begun, which needn't be its own lowest. Except under its clusters, a species is described below as it is with no outer waters.", "outer_waters": "The learned potential searched about 250 arrangements of the outer waters on that form, and B3LYP-D4 relaxed the whole of the likeliest cluster in which the solute keeps its protons and ligands. Its vibrations are from one-sided differences of DFT's forces, less the potential's estimate of their anharmonic error. A solute X has the chemical potential of X(H₂O)₁₂, less that of (H₂O)₁₂ at a twelfth of the liquid's concentration. One minimum so stands for the liquid's many arrangements. Bound waters may come off as it relaxes, which leaves more than 12 outer ones, and those further ones are subtracted at water's own chemical potential. The solute's conformation isn't searched again among the waters, so it may keep an inner hydrogen bond that they would really open. A free ligand, or an ion with only water's ligands, usually has the mean of two or three independent searches. Any CCSD(T) value with outer waters is ωB97M-V's, plus what CCSD(T) changes in the reaction without them, in which each proton is for this counted as H₃O⁺ less H₂O. There is none if a species has another form among the waters.", "free_energies": "All methods share the terms for nuclear motion: a rigid rotor with B3LYP-D4's unscaled harmonic vibrations, from differences of its forces, with Grimme's free-rotor entropy for modes under about 100 cm⁻¹. Small imaginary wavenumbers, which waters' nearly free turns often give, count as real. The terms include the spin's multiplicity and the symmetry number, which for a complex and its clusters is that of its donors on the nearest ideal polyhedron, halved if it's chiral and its ligand isn't. A linear complex has the whole molecule's, if that is larger. Other forms, conformers and orbital degeneracy aren't counted. Solutes are at 1 mol/L, and water is the pure liquid.", "stand_ins": "So it searched again, with a closed-shell element standing in for the centre, for the forms of [FeF₂(H₂O)₄]⁺. DFT relaxed both results with the real element, and the second was taken if it was clearly lower or a new form.", "energies": "Final energies are single points by PySCF, in the def2-TZVPD basis with density fitting, in SMD's continuum of water at 25 °C, with SMD18's radii for Br and I and at least 2 Å for each metal. Elements past Kr have def2's scalar-relativistic core potentials, and there is no other relativity, no spin–orbit coupling and no counterpoise correction. The second continuum is C-PCM, with 1.2 times the van der Waals radii (1.32 Å for H, and at least 2.4 Å for metals) and no surface tensions. The values in a vacuum are on the same structures. There most ions with two or more negative charges don't bind their last electrons, which only the basis holds in. Open shells are unrestricted. Several fillings of the centre's open shell were tried where its levels lie close.", "water": "With outer waters, a water molecule's chemical potential is the step from (H₂O)₁₂ to (H₂O)₁₃, by the means of about 16 searches of each. Without them, it's that of one molecule in the continuum, at 55.34 mol/L.", "protons": "With outer waters, the proton's chemical potential is calculated, as the step from (H₂O)₁₂ to H⁺(H₂O)₁₂. Without them it isn't calculated: its hydration free energy is −1112.5 kJ/mol, which Tissandier and colleagues derived from measurements (as given by Kelly, Cramer and Truhlar, J. Phys. Chem. B 111, 408).", "electrons": "The electron is at the standard hydrogen electrode, with H₂ gas at 1 bar calculated in the same method.", "properties": "Charges, spins and Wiberg's bond orders are of ωB97M-V's orbitals in SMD, in intrinsic atomic orbitals that are built on the free atoms' Hartree–Fock orbitals. The frontier levels are that calculation's too, where the lowest empty one is often a diffuse state, and the dipole is about the centre of mass.", "tests": "Of 464 species that were searched again with twice the starts, 13 came out over 14 kJ/mol lower with outer waters, which is 2.5 powers of ten in a constant, and 13 as much higher. The largest fall was 25 kJ/mol. Of 925 searches of outer waters on ions that had several, 1 ended over 25 kJ/mol above their middle one, or the lower of two. Such a stray is left out, but wouldn't be noticed in a complex with a ligand, which nearly always has only one. In 189 reactions with no outer waters, ωB97M-V/def2-QZVPPD was 2.9 kJ/mol from the main method on average (4.2% of their free energies' mean size). In 189 reactions with no outer waters, ωB97M-V by Psi4 was 0.9 kJ/mol from the main method on average (1.3% of their free energies' mean size).", "runs": "The runs below include those on rival forms, whose warnings needn't apply to the forms that are used."}, "results": [{"model": "with 12 outer waters", "equation": "[FeF₂(H₂O)₄]⁺ + e⁻ ⇌ [FeF₂(H₂O)₄]", "known_error": "Against 76 potentials that were measured, or follow from measured constants, ωB97M-V's values with 12 outer waters were 0.20 V off on average (34% of their mean size), with a mean error of +0.12. The other methods' average misses were: PBE0-D3(BJ) 0.19, r²SCAN-D4 0.31, CCSD(T) 0.08 (on 12). Between like-charged cases that differ only in the ion or the ligand, the 104 changes were off by 35% of their measured mean size, and 96% of the 83 of 0.2 V or more had the right sign. Within one oxidation state, the 46 changes were off by 14% of their measured mean size, and 100% of the 35 of 0.2 V or more had the right sign. The check of ωB97M-V, whose marks were 0.3 V, 50% and 85%, was passed. For the 4 with this case's charges, the mean error was +0.19. For the 5 with this ion, the mean error was +0.23, with a standard deviation of 0.18. Too few have this ligand to give an error for those.", "scatter": "Independent searches of one solute's outer waters scatter by about 6 kJ/mol, which here is a standard deviation of about 0.08 in the value.", "standard potential against the hydrogen electrode, in V": {"ωB97M-V": 0.73, "PBE0-D3(BJ)": 0.6, "r²SCAN-D4": 0.11}, "agreement": "The 3 methods agree in sign, and span 0.62, or 85% of ωB97M-V's value. They share the structures and the model of the water, whose errors aren't in that spread."}, {"model": "with no outer waters", "equation": "[FeF₂(H₂O)₄]⁺ + e⁻ ⇌ [FeF₂(H₂O)₄]", "known_error": "Against 76 potentials that were measured, or follow from measured constants, ωB97M-V's values with no outer waters were 0.47 V off on average (83% of their mean size), with a mean error of +0.43. The other methods' average misses were: PBE0-D3(BJ) 0.36, r²SCAN-D4 0.27, LC-ωPBE-D3(BJ) 0.44, CCSD(T) 0.29 (on 12). Between like-charged cases that differ only in the ion or the ligand, the 104 changes were off by 29% of their measured mean size, and 99% of the 83 of 0.2 V or more had the right sign. Within one oxidation state, the 46 changes were off by 18% of their measured mean size, and 100% of the 35 of 0.2 V or more had the right sign. The check of ωB97M-V, whose marks were 0.3 V, 50% and 85%, was missed. For the 4 with this case's charges, the mean error was +0.48. For the 5 with this ion, the mean error was +0.36, with a standard deviation of 0.45. Too few have this ligand to give an error for those.", "standard potential against the hydrogen electrode, in V": {"ωB97M-V": 0.8, "PBE0-D3(BJ)": 0.49, "r²SCAN-D4": 0.01, "LC-ωPBE-D3(BJ)": 0.77}, "agreement": "The 4 methods agree in sign, and span 0.79, or 99% of ωB97M-V's value. They share the structures and the model of the water, whose errors aren't in that spread.", "in_another_continuum": {"ωB97M-V in C-PCM": 1.0}}], "free_energy's_parts_kJ_per_mol, with H₂ as the reductant": {"ωB97M-V energy in a vacuum": 833.6, "ωB97M-V SMD solvation": 235.6, "the protons' cited hydration": -1112.5, "B3LYP-D4 nuclear motion, with spin and symmetry": -34.2, "total with no outer waters": -77.5, "ωB97M-V change to the model with outer waters": 7.3, "total with 12 outer waters": -70.2}, "species": [{"species": "[FeF₂(H₂O)₄]⁺", "spin": "sextet", "spins_tried": ["sextet"], "ωB97M-V_⟨S²⟩": 8.755, "coordination_number": 6, "shape": "octahedral", "opposite_each_other": ["F and H₂O", "F and H₂O", "H₂O and H₂O"], "bonds_to_the_centre": [{"donor": "F", "B3LYP-D4_lengths_Å": [1.844, 1.845], "ωB97M-V_bond_orders": [0.47, 0.47]}, {"donor": "H₂O", "B3LYP-D4_lengths_Å": [2.109, 2.11, 2.137, 2.139], "ωB97M-V_bond_orders": [0.21, 0.21, 0.18, 0.18]}], "ωB97M-V_charges_e": {"Fe": 1.97, "F, on average": -0.71, "H₂O, on average": 0.11}, "ωB97M-V_spin_on_the_centre": 4.35, "most_positive_proton": {"on": "O", "ωB97M-V_charge_e": 0.445, "B3LYP-D4_bond_length_Å": 0.973}, "ωB97M-V_levels_eV": {"highest filled": -11.803, "lowest empty": -1.32}, "ωB97M-V_dipole_D": 15.43, "ωB97M-V_SMD_solvation_energy_kJ_per_mol": -416.7, "B3LYP-D4_zero_point_energy_kJ_per_mol": 268.7, "symmetry_number": 2, "searched": {"relaxations by the learned potential": 396, "constitutions ranked by DFT": 20, "forms that DFT began to relax": 14}, "other_forms": [{"form": "[FeF₂(H₂O)₃]⁺", "spin": "sextet", "shape": "trigonal bipyramidal", "donors": {"F": 2, "H₂O": 3}, "free_energy_above_it_with_no_outer_waters_kJ_per_mol": {"ωB97M-V": 28.1, "PBE0-D3(BJ)": 23.0, "r²SCAN-D4": 27.5, "LC-ωPBE-D3(BJ)": 21.4}}, {"form": "[FeF₂(H₂O)₅]⁺", "spin": "sextet", "shape": "pentagonal bipyramidal", "donors": {"F": 2, "H₂O": 5}, "free_energy_above_it_with_no_outer_waters_kJ_per_mol": {"ωB97M-V": 45.9, "PBE0-D3(BJ)": 50.5, "r²SCAN-D4": 41.8, "LC-ωPBE-D3(BJ)": 55.5}}], "B3LYP-D4_harmonic_wavenumbers_cm⁻¹": "75i 52 91 98 114 122 129 158 160 173 189 193 227 278 282 352 357 403 414 457 462 533 550 605 636 646 666 1576 1578 1583 1605 3728 3729 3734 3737 3802 3803 3808 3810", "B3LYP-D4_atoms_Å": "Fe 0.000 0.000 0.000; F 0.571 -1.468 -0.959; F 1.595 0.830 0.413; O -0.021 -1.117 1.789; O -2.008 -0.621 -0.396; O -0.195 1.189 -1.732; O -0.987 1.517 1.137; H -0.332 -2.036 1.713; H -0.528 -0.721 2.519; H -2.109 -1.575 -0.556; H -2.696 -0.386 0.249; H -0.054 2.143 -1.605; H -1.045 1.103 -2.198; H -0.455 2.320 1.273; H -1.862 1.821 0.843", "its_clusters_with_outer_waters": [{"hydrogen_bonds_given_to_the_outer_waters": 8, "hydrogen_bonds_taken_from_them": 3, "ωB97M-V_charge_on_them_e": 0.53, "B3LYP-D4_bonds_to_the_centre_Å": {"F": [1.889, 1.895], "H₂O": [2.055, 2.083, 2.089, 2.146]}, "ωB97M-V_chemical_potential_less_that_with_no_outer_waters_kJ_per_mol": -43.1}], "the_first_cluster's_B3LYP-D4_atoms_Å": "Fe 0.000 0.000 0.000; F 0.370 -1.579 -0.968; F 1.810 0.421 0.374; O -0.289 -1.045 1.745; O -2.074 -0.273 -0.477; O 0.027 1.133 -1.754; O -0.563 1.684 1.089; H -0.613 -1.989 1.680; H -0.873 -0.598 2.427; H -2.543 -1.037 -0.042; H -2.590 0.530 -0.196; H -0.354 2.061 -1.692; H -0.509 0.683 -2.456; H -0.073 2.535 0.924; H -1.532 1.887 1.026; O -0.899 -5.242 3.668; H -0.273 -4.900 4.326; H -1.713 -5.406 4.170; O 0.739 3.966 0.537; H 0.869 4.631 1.229; H 1.643 3.641 0.277; O -3.186 1.866 0.648; H -3.585 2.599 0.128; H -3.847 1.449 1.237; O 2.982 2.725 -0.284; H 3.789 2.837 0.241; H 2.636 1.833 -0.044; O -0.911 3.617 -1.656; H -1.859 3.721 -1.428; H -0.412 3.939 -0.874; O -0.020 -4.209 -0.760; H -0.605 -4.506 -1.473; H 0.139 -3.253 -0.937; O -3.459 -2.183 0.800; H -2.745 -2.785 1.139; H -4.055 -2.735 0.270; O -1.265 -3.516 1.562; H -1.134 -4.139 2.317; H -0.844 -3.919 0.762; O -1.743 -0.307 -3.251; H -2.115 -0.408 -2.348; H -2.400 0.211 -3.741; O -4.312 -0.036 2.304; H -4.135 -0.863 1.794; H -5.120 -0.203 2.813; O -1.874 0.068 3.577; H -1.632 1.001 3.683; H -2.784 0.083 3.192; O -3.695 3.930 -1.060; H -4.274 3.794 -1.827; H -3.933 4.809 -0.722"}, {"species": "[FeF₂(H₂O)₄]", "spin": "quintet", "spins_tried": ["quintet"], "ωB97M-V_⟨S²⟩": 6.006, "coordination_number": 6, "shape": "octahedral", "opposite_each_other": ["F and F", "H₂O and H₂O", "H₂O and H₂O"], "bonds_to_the_centre": [{"donor": "F", "B3LYP-D4_lengths_Å": [1.942, 1.947], "ωB97M-V_bond_orders": [0.27, 0.27]}, {"donor": "H₂O", "B3LYP-D4_lengths_Å": [2.252, 2.254, 2.299, 2.302], "ωB97M-V_bond_orders": [0.12, 0.12, 0.11, 0.11]}], "ωB97M-V_charges_e": {"Fe": 1.42, "F, on average": -0.84, "H₂O, on average": 0.06}, "ωB97M-V_spin_on_the_centre": 3.77, "most_positive_proton": {"on": "O", "ωB97M-V_charge_e": 0.426, "B3LYP-D4_bond_length_Å": 0.971}, "ωB97M-V_levels_eV": {"highest filled": -7.978, "lowest empty": 0.596}, "ωB97M-V_dipole_D": 4.96, "ωB97M-V_SMD_solvation_energy_kJ_per_mol": -181.0, "B3LYP-D4_zero_point_energy_kJ_per_mol": 256.4, "symmetry_number": 8, "searched": {"relaxations by the learned potential": 264, "constitutions ranked by DFT": 15, "forms that DFT began to relax": 6}, "other_forms": [{"form": "[FeF₂(H₂O)₃]", "spin": "quintet", "shape": "square pyramidal", "donors": {"F": 2, "H₂O": 3}, "free_energy_above_it_with_no_outer_waters_kJ_per_mol": {"ωB97M-V": 2.8, "PBE0-D3(BJ)": -2.4, "r²SCAN-D4": 3.1, "LC-ωPBE-D3(BJ)": -3.6}}, {"form": "[FeF₂(H₂O)₂]", "spin": "quintet", "shape": "tetrahedral", "donors": {"F": 2, "H₂O": 2}, "free_energy_above_it_with_no_outer_waters_kJ_per_mol": {"ωB97M-V": 11.5, "PBE0-D3(BJ)": 2.2, "r²SCAN-D4": 11.9, "LC-ωPBE-D3(BJ)": -0.7}}], "B3LYP-D4_harmonic_wavenumbers_cm⁻¹": "23i 13i 60 76 77 81 87 106 118 128 142 150 158 196 213 243 244 344 349 355 360 403 428 439 457 459 469 1573 1575 1577 1580 3760 3761 3761 3762 3835 3836 3837 3838", "B3LYP-D4_atoms_Å": "Fe 0.000 0.000 0.000; F 1.736 0.837 -0.273; F -1.643 -1.004 0.253; O -0.524 1.415 1.672; O 0.990 -1.375 1.553; O 0.493 -1.387 -1.770; O -1.004 1.401 -1.452; H 0.071 1.359 2.436; H -0.527 2.355 1.429; H 1.957 -1.312 1.504; H 0.798 -2.315 1.406; H 1.444 -1.390 -1.962; H 0.274 -2.317 -1.599; H -0.824 2.343 -1.299; H -0.755 1.248 -2.377", "its_clusters_with_outer_waters": [{"hydrogen_bonds_given_to_the_outer_waters": 8, "hydrogen_bonds_taken_from_them": 6, "ωB97M-V_charge_on_them_e": 0.08, "B3LYP-D4_bonds_to_the_centre_Å": {"F": [2.01, 2.065], "H₂O": [2.184, 2.187, 2.223, 2.24]}, "ωB97M-V_chemical_potential_less_that_with_no_outer_waters_kJ_per_mol": -42.9}], "the_first_cluster's_B3LYP-D4_atoms_Å": "Fe 0.000 0.000 0.000; F 2.046 0.274 -0.009; F -1.989 -0.292 0.003; O -0.206 1.441 1.632; O 0.409 -1.739 1.258; O 0.090 -1.396 -1.749; O -0.157 1.686 -1.439; H 0.275 1.242 2.469; H 0.099 2.327 1.335; H 0.165 -1.780 2.211; H 0.073 -2.559 0.836; H 1.006 -1.423 -2.098; H -0.121 -2.300 -1.430; H -0.084 2.541 -0.962; H -0.950 1.749 -2.036; O 2.040 1.844 -3.191; H 2.423 0.949 -3.091; H 1.223 1.797 -2.646; O 1.185 0.662 3.861; H 2.034 0.444 3.389; H 1.415 1.265 4.584; O -0.760 -3.660 -0.339; H -1.649 -3.445 0.052; H -0.696 -4.625 -0.379; O 3.014 2.703 -0.614; H 2.726 1.813 -0.304; H 2.855 2.639 -1.578; O 3.294 0.044 2.312; H 3.579 -0.875 2.424; H 2.849 0.074 1.428; O -3.359 -0.497 -2.222; H -4.298 -0.441 -1.991; H -2.873 -0.444 -1.358; O 2.742 -0.785 -2.326; H 3.533 -1.343 -2.335; H 2.662 -0.434 -1.405; O 0.645 3.695 0.284; H 1.573 3.509 -0.015; H 0.564 4.656 0.374; O -0.158 -1.682 3.952; H 0.301 -0.813 4.075; H 0.354 -2.325 4.465; O -2.992 -2.628 0.773; H -2.935 -2.630 1.757; H -2.664 -1.732 0.516; O -2.265 1.813 -3.123; H -2.736 0.970 -2.896; H -1.957 1.698 -4.034; O -2.802 -2.419 3.547; H -2.929 -3.234 4.056; H -1.880 -2.135 3.749"}], "run_times": ["a search by a learned potential (OrbMol-v2, with a cheap continuum), with single points by B3LYP-D4 in C-PCM water in PySCF, 3 runs (3 to 15 atoms): 18 to 152 s each on 8 vCPUs (AMD EPYC, Intel Xeon).", "relaxation of the likeliest forms by B3LYP-D4 in C-PCM water, in PySCF, 4 runs (15 to 18 atoms): 86 to 479 s each on 8 vCPUs (AMD EPYC, Intel Xeon).", "a search by a learned potential (OrbMol-v2, with a cheap continuum), with single points and forces by B3LYP-D4 in C-PCM water in PySCF, 2 runs (15 to 18 atoms): 212 to 255 s each on 8 vCPUs (AMD EPYC).", "a search by a learned potential (OrbMol-v2, with a cheap continuum and a closed-shell stand-in for the centre), with single points and forces by B3LYP-D4 in C-PCM water in PySCF (15 atoms): 206 s on 8 vCPUs (AMD EPYC).", "relaxation of the likeliest forms by B3LYP-D4 in C-PCM water, in PySCF (3 atoms): 17 s on 4 vCPUs (AMD EPYC).", "vibrations by B3LYP-D4 in C-PCM water, in PySCF, 3 runs (2 to 9 atoms): 5 to 158 s each on 4 vCPUs (AMD EPYC, Intel Xeon).", "def2-TZVPD single points in PySCF, in four functionals in SMD water, and in ωB97M-V also in C-PCM and a vacuum, 12 runs (2 to 18 atoms): 5 to 488 s each on 4 vCPUs (AMD EPYC, Intel Xeon).", "vibrations by B3LYP-D4 in C-PCM water, in PySCF, 5 runs (12 to 18 atoms): 89 to 354 s each on 16 vCPUs (AMD EPYC, Intel Xeon).", "a search of outer waters by a learned potential (OrbMol-v2, with a cheap continuum), 2 runs (51 atoms): 627 to 721 s each on 32 vCPUs (AMD EPYC, Intel Xeon).", "relaxation with outer waters by B3LYP-D4 in C-PCM water, in PySCF, 2 runs (51 atoms): 1,251 to 1,445 s each on 16 vCPUs (AMD EPYC).", "vibrations with outer waters by B3LYP-D4 in C-PCM water, in PySCF, 6 runs (51 atoms): 1,331 to 1,801 s each on 32 vCPUs (AMD EPYC, Intel Xeon).", "def2-TZVPD single points in PySCF, in three functionals in SMD water, 2 runs (51 atoms): 1,160 to 1,580 s each on 16 vCPUs (AMD EPYC, Intel Xeon).", "relaxation by B3LYP-D4 in C-PCM water, in PySCF (2 atoms): 17 s on 4 vCPUs (AMD EPYC)."]}